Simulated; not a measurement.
{"formula": "Sc2RhSi2", "space_group": "P4/mbm", "property": "plasma frequency and Fermi velocity", "method": {"name": "r²SCAN", "program": "The DFT code and BoltzTraP2 26.3.1", "known_error": "In our tests on 28 metals, its plasma frequencies missed the measured ones by 13% in the median and were mostly too high, most of all in the magnets Fe and FeSn, at 1.7 and 2.6 times the measured."}, "notes": ["BoltzTraP2 interpolated the bands from 135 irreducible k-points. The sums over the Fermi surface are at 300 K, without spin–orbit coupling. The plasma frequency is Drude's, unscreened. All electrons are taken to have one mean free path λ, which isn't calculated. Correlations that make electrons heavier are left out."], "structure": {"cell": {"a": 6.316, "c": 4.151}, "sites": [["Sc", "4g", 0.1717, 0.6717, 0], ["Rh", "2b", 0, 0, 0.5], ["Si", "4h", 0.3648, 0.8648, 0.5]], "relaxed_in": "r²SCAN", "starting_structure": "a calculated one from the Alexandria database"}, "values": {"plasma_frequency_eV": 3.26, "rms_fermi_velocity_1e5_m_per_s": 3.43, "resistivity_times_mean_free_path_1e-16_ohm_m2": 16.4, "lowest_plasma_frequency_eV": 2.83, "highest_plasma_frequency_eV": 3.98, "resistivity_times_mean_free_path_along_best_axis_1e-16_ohm_m2": 11.0, "resistivity_times_mean_free_path_along_worst_axis_1e-16_ohm_m2": 21.9}, "ground_state": {"method": "r²SCAN", "program": "dft", "energy_above_hull_meV_per_atom": 20, "magnetic_order": "none"}, "notes_on_the_results": {"notes": ["The plasma frequency is 2.83 eV in the ab plane and 3.98 along c, with a root mean square of 3.26. On their own k-mesh, these sums have 0.57 states per eV and atom at the Fermi level.", "The resistivity times λ is 21.9 × 10⁻¹⁶ Ω m² in the ab plane and 11.0 along c, with a harmonic mean of 16.4."]}, "run_times": {"this_property": ["r²SCAN single point with band energies (10 atoms, 300 k-points, bands at 58 k-points): 12 s on 4 vCPUs (AMD EPYC).", "r²SCAN single point with band energies, 2 runs (10 atoms, 300 k-points): 8 s (bands at 135 k-points) and 12 s (bands at 320 k-points) on 16 vCPUs (Intel Xeon).", "BoltzTraP2, band interpolation and Boltzmann transport, 2 runs (10 atoms, 6 bands): 3 s (58 irreducible k-points) and 3 s (135 irreducible k-points) on 4 vCPUs (AMD EPYC).", "Together these used 6.5 vCPU-minutes."]}}